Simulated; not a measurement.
{"formula": "Y3Au7Sn3", "space_group": "P6_3/m", "property": "optical response and colour of a metal", "method": {"name": "r²SCAN", "program": "dft", "known_error": "In our tests on 21 metals, its reflectance near 633 nm missed the measured one by 4 percentage points in the median, but by 19 to 28 in copper, TiN and AuAl₂, and in an earlier test by 38 in VN."}, "notes": ["The spectrum is that of independent particles, without local fields or spin–orbit coupling. The free electrons' damping isn't calculated, but taken as 0.1 eV. The transitions between bands are smeared by 0.1 eV, and their lifetimes, which would smooth peaks and dips, are left out.", "A reflectance is a flat surface's at normal incidence, and the colour is that of its mirror reflection in daylight. They and ε are means over polarisations. The film is free-standing and has that mean ε, and the sunlight is AM1.5G. The sphere is far smaller than the wavelength, and a value for a range is a mean over photon energy.", "r²SCAN puts the filled d bands of Au too high, so any transitions from them begin too low, in a true metal by some tenths of an eV.", "The lowest plasmon is taken as the first energy at which ε₁ rises through zero with an ε₂ under 2, or under 5 if that zero is sharp. The strongest peak of energy loss can lie far higher. Over 8 eV ε₁ often grazes zero, so the plasmon can be many eV wide, and another zero could have counted. Its energy hasn't been tested against measurement."], "values": {"unscreened_plasma_energy_of_free_electrons_eV": 3.68, "least_unscreened_plasma_energy_over_polarisations_eV": 3.52, "polarisation_of_plasmon_and_onset": "none, as they are those of the mean ε", "lowest_plasmon_eV": 12.31, "interband_onset_eV": null, "reflectance_percent": {"450 nm": 53, "550 nm": 54, "633 nm": 58, "650 nm": 59}, "permittivity_at_633_nm": {"ε1": -4.3, "ε2": 19}, "interband_ε2": {"0.5 eV": 88, "0.75 eV": 46, "1 eV": 27, "1.25 eV": 25, "1.5 eV": 29, "2 eV": 18, "3 eV": 15, "5 eV": 6.4}, "plasmonic_quality_−ε1/ε2_at_633_nm": 0.23, "colour_CIELAB": {"L*": 79, "a*": 1, "b*": 1, "C*": 2}, "sunlight_absorbed_by_an_opaque_piece_percent": 40, "daylight_through_a_10_nm_film_percent": 24, "width_of_hyperbolic_range_eV": 0.0, "absorption_of_a_small_sphere_in_water_um2_per_um3": {"400 to 700 nm": 15, "700 to 1350 nm": 5.1}, "mean_interband_ε2_from_800_to_2500_nm": 38}, "structure": {"cell": {"a": 8.191, "c": 9.514}, "sites": [["Y", "6h", 0.3215, 0.0207, 0.25], ["Au", "2c", "1/3", "2/3", 0.25], ["Au", "12i", 0.015, 0.6669, 0.0976], ["Sn", "2b", 0, 0, 0], ["Sn", "4f", "1/3", "2/3", 0.5409]], "relaxed_in": "r²SCAN", "starting_structure": "a measured one from the Crystallography Open Database"}, "ground_state": {"method": "r²SCAN", "program": "dft", "energy_above_hull_meV_per_atom": 11, "magnetic_order": "none"}, "notes_on_the_results": {"notes": ["The free electrons' plasma energy is 3.68 eV (3.8 across c and 3.5 along c). The mean ε₁ first rises through zero at 1.30 eV, but with an ε₂ of 26 that is too damped to count as a plasmon. The lowest zero that is sharp, or has little loss, is the plasmon at 12.31 eV.", "The mean ε₂ of the transitions between bands is already over 1 at 0.3 eV, the lowest energy that is looked at, so no onset is given. A clear window, in which it stays under 1 just above the plasmon, is looked for only where the plasmon lies under 5 eV.", "The absorption of a small sphere of it in water has no strong, clear peak between 0.5 and 5 eV, but rises to 77 μm² per μm³ by 5 eV. The sphere's plasmon needs ε₁ near −3.5 and a small ε₂.", "From 5.68 eV to 6.22 eV, ε₁ is negative for one polarisation and positive for another, and that is the widest of several such stretches. But to count as hyperbolic it has to be larger in size than ε₂ in both, and no such range is 0.05 eV wide. Within that stretch it comes nearest at 5.92 eV, where ε is −1.5 + 5.8i across c and 0.41 + 5.5i along c."]}, "run_times": {"this_property": ["r²SCAN single point with independent-particle optics (26 atoms, 135 k-points, 396 bands, k·p interpolation between the k-points): 1.7 min on 16 vCPUs (AMD EPYC)."]}}